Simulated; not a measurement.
{"formula": "MgScMoO4", "space_group": "Imma", "property": "refractive index and optical absorption", "method": {"name": "r²SCAN+U by independent particles, moved to HSE06's gap, without excitons, local fields, phonons or spin–orbit coupling", "program": "dft", "known_error": "We have no test on magnets, and in our tests on 54 other crystals with direct gaps over 1.2 eV, it missed the refractive index measured below the gap by 3% on average."}, "notes": ["In a magnet one shift for all transitions is crude, and those within an ion's own shell, which colour many such crystals, are missing.", "The onsets share the error of HSE06's gap. In our one test on a magnet of a 4d or 5d metal HSE06's gap was about 2 eV wider than the measured one, and in 44 magnetic insulators of 3d metals it missed by 0.7 eV on average.", "The remaining notes are on the crystal's structure and ground state.", "The gap in r²SCAN+U may be too narrow, but a U on Mo or W can also open a gap in a crystal that is really a metal.", "r²SCAN+U can choose the wrong magnetic order, or give one to a crystal that really has none."], "caution": "Some of these results are doubtful; see the notes after them.", "values": {"refractive_index_at_long_wavelengths": 2.09, "electronic_permittivity": 4.35, "refractive_index_at_589_nm": 2.16, "refractive_index_at_589_nm_by_polarisation": {"along a": 2.12, "along b": 2.21, "along c": 2.15}, "birefringence_at_long_wavelengths": 0.059, "birefringence_at_589_nm": 0.086, "abbe_number": 18, "onset_of_direct_absorption_at_1_per_μm_eV": 3.28, "onset_above_band_gap_eV": 0.15, "onset_of_direct_absorption_at_10_per_μm_eV": 3.63, "direct_absorption_at_589_nm_per_μm": 0, "efficiency_of_an_ideal_solar_cell_0.5_μm_thick_by_direct_absorption_percent": 2.2}, "structure": {"cell": {"a": 6.264, "b": 6.068, "c": 8.817}, "sites": [["Mg", "4e", 0, 0.25, 0.625], ["Sc", "4c", 0.25, 0.25, 0.25], ["Mo", "4a", 0, 0, 0], ["O", "8h", 0, 0.0165, 0.2424], ["O", "8i", 0.2418, 0.25, 0.0098]], "relaxed_in": "r²SCAN+U (U = 2.7 eV on Mo)", "starting_structure": "a calculated one from the Alexandria database"}, "ground_state": {"method": "r²SCAN+U", "program": "dft", "energy_above_hull_meV_per_atom": 13, "magnetic_order": "antiferromagnetic"}, "notes_on_the_results": {"notes": ["Every transition is moved down by 0.17 eV, which makes the least direct gap 3.25 eV, as in HSE06. The band gap in HSE06 is 3.13 eV, and without phonons nothing is absorbed between the two.", "The transition across r²SCAN+U's least direct gap is weak: its Kane energy 2|p|²/m is 0.51 eV, as a mean over polarisations (0.00 along a, 1.5 along b and 0.00 along c). That is summed over the 2 transitions within about 0.03 eV of the lowest. The first transition at that point whose mean Kane energy is 1 eV or more lies 2.50 eV higher.", "Some polarisation reaches 1 per μm at 3.25 eV, and at 3.40 eV all of them do, a spread of 0.15 eV. By axis, it is first reached at 3.40 eV along a, 3.25 eV along b and 3.33 eV along c.", "Up to 10 eV, the mean ε₂, smoothed by 0.1 eV, has peaks of 2.1 at 3.8 eV, 1.5 at 4.5 eV, 7.4 at 8.2 eV and 7.7 at 9.1 eV.", "Sunlight (AM1.5G) offers 1.3 mA/cm² above the band gap of 3.13 eV, of which a film 500 nm thick on a mirror, with no reflection at its front, absorbs 0.9 by direct transitions. With only the radiative loss of a perfect absorber with that gap, a film's efficiency would be 2.2%.", "HSE06 can hold up moments and open a false gap in a compound of a 4d or 5d metal that is really a metal, as many ruthenates and molybdates are.", "The remaining notes are on the crystal's structure and ground state.", "A U works against bonds between atoms of Mo or W, and favours moments in their place. In this crystal, atoms of Mo or W have moments, and their polyhedra share edges or faces. Not all such neighbours really bond. But if these do, their moments, their couplings and the gap may be false, and a form with shorter bonds may be more stable. An oxide may also seem much more stable than it is: of 36 with such moments, the U lowered the energy above the hull in 28, and by over 100 meV per atom in 11."]}, "run_times": {"this_property": ["HSE06 single point with band energies (28 atoms, 3×3×3 k-mesh, bands at 8 k-points, spin-polarised): 52 s on 16 vCPUs (AMD EPYC).", "PBEsol+U single point (28 atoms, 8 k-points, spin-polarised): 9 s on 4 vCPUs (AMD EPYC).", "HSE06 single point (28 atoms, 3×3×3 k-mesh, spin-polarised): 45 s on 16 vCPUs (AMD EPYC).", "r²SCAN+U single point with independent-particle optics (28 atoms, 120 k-points, 60-point k-mesh for the optics, 234 bands, k·p interpolation between the k-points, spin-polarised): 74 s on 16 vCPUs (AMD EPYC).", "r²SCAN+U single point with independent-particle optics (28 atoms, 120 k-points, 1 k-point for the optics, 82 empty bands, spin-polarised): 41 s on 16 vCPUs (AMD EPYC).", "Together these used 57 vCPU-minutes."]}}